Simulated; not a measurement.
{"formula": "BaSrLaWO6", "space_group": "P-1", "property": "magnetic ground state among collinear orders", "method": {"name": "r²SCAN+U (U = 3 eV on W)", "program": "dft", "known_error": "On oxides and halides with a U in our tests, it told rightly whether a magnet has a net moment or is an antiferromagnet in 158 of 184, missed measured ordered moments by 0.3 μB on average, and gave an order to 10 of 11 that really have none. Its competing phases and elements may have used any of our builds. Put on one zero, their energies agreed within 0.13 meV per atom in nine of ten, but about one magnetic run in fifty ended in another state."}, "notes": ["The moments are spins alone, and a site's is that within a sphere whose radius is about 0.4 of its atom's shortest bond. That holds only a third to three quarters of a 4d or 5d ion's spin.", "A label such as W1 counts that element's sites, in the structure's order.", "The values with spin–orbit coupling rest on a further run, with no atom moved and the spins started along c. All the others leave it out.", "The gap in r²SCAN+U may be too narrow, but a U on Mo or W can also open a gap in a crystal that is really a metal.", "The magnetic orders were compared without spin–orbit coupling, which is strong on W, and can change which is lowest.", "A U can give moments to a compound with one d electron that really has none, as it does the metal SrVO₃, and VO₂, whose ions really pair."], "caution": "Some of these results are doubtful; see the notes after them.", "values": {"magnetic_order": "ferromagnetic", "kind_of_order_is_decided_in_this_method": false, "net_moment_μB_per_formula_unit": 1.0, "magnetisation_T": 0.075, "site_moments_μB": {"W1": 0.43, "W2": 0.43}, "with_spin_orbit": {"sizes_of_spin_moments_μB": {"W": 0.42}, "net_spin_moment_μB_per_formula_unit": 0.97}, "without_it_on_the_same_k_points": {"sizes_of_spin_moments_μB": {"W": 0.43}, "net_spin_moment_μB_per_formula_unit": 1.0}, "list_of_orders": [{"order": "spins opposed in all of the W1–W1 pairs at 6.00 Å, all of the W1–W2 pairs at 6.03 Å and none of the W1–W1 pairs at 6.03 Å", "energy_meV_per_magnetic_atom": -0.1}, {"order": "spins opposed in none of the W1–W1 pairs at 6.00 Å, none of the W1–W2 pairs at 6.03 Å and all of the W1–W1 pairs at 6.03 Å", "energy_meV_per_magnetic_atom": -0.1}, {"order": "parallel spins", "energy_meV_per_magnetic_atom": 0}]}, "structure": {"cell": {"a": 5.998, "b": 6.035, "c": 8.593, "alpha": 90.15, "beta": 89.69, "gamma": 89.9}, "sites": [["Ba", "2i", 0.0035, 0.528, 0.7523], ["Sr", "2i", 0.4968, 0.0356, 0.7474], ["La", "1a", 0, 0, 0], ["La", "1h", 0.5, 0.5, 0.5], ["W", "1b", 0, 0, 0.5], ["W", "1e", 0.5, 0.5, 0], ["O", "2i", 0.0833, 0.0021, 0.2705], ["O", "2i", 0.1787, 0.2607, 0.5322], ["O", "2i", 0.2283, 0.3102, 0.9703], ["O", "2i", 0.2748, 0.8159, 0.5455], ["O", "2i", 0.3284, 0.7641, 0.9533], ["O", "2i", 0.4399, 0.5431, 0.2298]], "relaxed_in": "r²SCAN+U (U = 3 eV on W)", "starting_structure": "a calculated one from the Materials Project"}, "ground_state": {"method": "r²SCAN+U", "program": "dft", "energy_above_hull_meV_per_atom": 78}, "notes_on_the_results": {"notes": ["By their coarse meshes of k-points, the list's energies can be several meV off.", "The lowest orders that were compared lie within 1 meV per magnetic atom of each other, so in this method the crystal would order only below about 10 K, if at all, unless other pairs of spins couple more strongly.", "The lowest calculated mixture of competing phases rests on the fitted energy of W, with which that metal's compounds are usually off by 0.1 eV for each of its atoms, and seldom by over 0.3. Alloys and other metal-rich compounds of W are left out in r²SCAN+U, and one of them might lower the mixture.", "The magnetic order is undecided, since the lowest states are too close to rank with confidence. One of them has opposed spins and no net moment, and the values are for another.", "No state is clearly lower than this one, of those found from 13 collinear starts. The list's distances and energies, per W, are from rougher runs with fewer k-points, on the structure relaxed from parallel spins. With the full k-points, and relaxed only where that promised a gain, the best other state lies 0.1 meV per W lower. That is so slight that parallel spins are shown by convention. The gap depends on the order: in r²SCAN+U and on the same k-points, another state, with opposed spins and no net moment, has a gap that is 0.19 eV wider. The list leaves out further states, from +0.2 up.", "The electrons with a U may settle in several states, and this is the lowest that a search found in this cell."]}}